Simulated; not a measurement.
{"formula": "SrCN2", "space_group": "R-3m", "property": "relaxed structure and ground state", "method": {"name": "vdW-DF2", "program": "VASP 6.6.1", "in_general": "The crystal is relaxed with density functional theory in VASP, a plane-wave PAW code, using vdW-DF2, a nonlocal van der Waals functional, with spin. DFT starts from a learned potential's guess (PET-MAD or PET-OMat) where that lies near the starting structure, and from the starting structure too where the guess goes far. A few collinear magnetic orders are tried wherever a moment survives, and the relaxation keeps the starting symmetry unless such an order lowers it. All this is at 0 K, for perfectly ordered crystals, without zero-point energy, spin–orbit coupling or a Hubbard U. VASP gives the energies, forces and stresses, and our own optimiser moves the atoms and the cell, with the stress corrected for the finite cutoff."}, "structure": {"cell": {"a": 4.019, "c": 15.383}, "sites": [["Sr", "3a", 0, 0, 0], ["C", "3b", 0, 0, 0.5], ["N", "6c", 0, 0, 0.4195]], "relaxed_in": "vdW-DF2", "starting_structure": "a measured one from the Crystallography Open Database", "before_relaxation": {"space_group": "R-3m", "cell": {"a": 3.973, "c": 15.028}, "sites": [["Sr", "3a", 0, 0, 0], ["C", "3b", 0, 0, 0.5], ["N", "6c", 0, 0, 0.418]]}}, "values": {"volume_Å3_per_atom": 17.93, "density_g_per_cm3": 2.96, "formation_energy_eV_per_atom": -1.008, "band_gap_eV": 2.78, "least_direct_gap_eV": 3.65, "magnetic_order": "none"}, "measured": ["Measured at an unlisted temperature: a = 3.973 Å and c = 15.028 Å (Liao and Dronskowski, Acta Crystallographica E, 2004; COD 2204347). The relaxed volume is 4.8% larger. In the measured cell, the relaxed fractional coordinates put every atom within 0.03 Å of its measured place."], "notes_on_the_results": {"notes": ["Relaxed SrCN₂: space group R-3m, 4 atoms in the primitive cell, 17.93 Å³ per atom, 2.96 g/cm³", "Neighbours: Sr has 6 N at 2.67 Å [SrN₆ octahedron, angles 82 to 98°]. C has 2 N at 1.24 Å (180° apart). N has 1 C at 1.24 Å and 3 Sr at 2.67 Å.", "Formation energy: −1.008 eV per atom, from fcc Sr (space group Fm-3m), graphite (space group P6_3/mmc) and N₂ molecules.", "Magnetism: no moments survive from a start with parallel spins.", "Band gap (vdW-DF2): 2.78 eV, indirect, from the zone-boundary point k = (0, 0, 1.5) to Γ. The least direct gap is 3.65 eV, at Γ. Here k is in the reciprocal axes of the conventional cell."]}, "run_times": {"this_calculation": ["VASP, vdW-DF2 single point, 2 runs (4 atoms): 26 s (108 k-points, spin-polarised, light settings) and 27 s (320 k-points) on 16 vCPUs (AMD EPYC).", "The learned potential PET-OMat, finite-difference Hessian to precondition DFT's relaxation (4 atoms): 8 s on 4 vCPUs (Intel Xeon).", "VASP, vdW-DF2 relaxation (4 atoms, 108 k-points, 4 steps): 45 s on 16 vCPUs (AMD EPYC).", "VASP, vdW-DF2 single point with band energies (4 atoms, 196 k-points, bands at 115 k-points): 34 s on 16 vCPUs (AMD EPYC).", "Together these used 36 vCPU-minutes."]}}